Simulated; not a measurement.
{"formula": "HfV2Pd9", "space_group": "I4/mmm", "property": "magnetic ground state among collinear orders", "method": {"name": "r²SCAN", "program": "dft", "known_error": "On metals of V to Ni other than oxides and halides in our tests, it told rightly whether a magnet has a net moment or is an antiferromagnet in 82 of 96, made strong magnets' net moments 14% too large on average, and gave moments to 13 of 22 that have no magnetic order. Its competing phases and elements may have used any of our builds. Put on one zero, their energies agreed within 0.13 meV per atom in nine of ten, but about one magnetic run in fifty ended in another state."}, "notes": ["The moments are spins alone, and a site's is that within a sphere whose radius is about 0.4 of its atom's shortest bond.", "A label such as Pd2 counts that element's sites, in the structure's order.", "The values with spin–orbit coupling rest on a further run, with no atom moved and the spins started along c. All the others leave it out.", "Plain r²SCAN's moments in the antiferromagnetic metals that we tested were about right where the measured ones are large, but 1 to 2 μB too high where those are about 2 μB or less. Plain r²SCAN also gives moments, small or large, to many metals that have no magnetic order."], "caution": "Some of these results are doubtful; see the notes after them.", "structure": {"cell": {"a": 3.931, "c": 23.356}, "sites": [["Hf", "2a", 0, 0, 0], ["V", "4e", 0, 0, 0.332], ["Pd", "2b", 0, 0, 0.5], ["Pd", "4d", 0, 0.5, 0.25], ["Pd", "4e", 0, 0, 0.1689], ["Pd", "8g", 0, 0.5, 0.0864]], "relaxed_in": "r²SCAN", "starting_structure": "a calculated one, made by putting other elements into a structure from the Materials Project or the Crystallography Open Database and relaxing it with the learned potential PET-OMat"}, "values": {"magnetic_order": "antiferromagnetic", "kind_of_order_is_decided_in_this_method": true, "net_moment_μB_per_formula_unit": 0.0, "site_moments_μB": {"V": [1.63, -1.63], "Pd2": [0.04, -0.04], "Pd4": [0.04, -0.04, 0.0]}, "with_spin_orbit": {"sizes_of_spin_moments_μB": {"V": 1.63}}, "without_it_on_the_same_k_points": {"sizes_of_spin_moments_μB": {"V": 1.63}}, "list_of_orders": [{"order": "the ground state's order (spins opposed in half of the V–V pairs at 3.91 Å, half at 4.74 Å and all at 7.88 Å)", "energy_meV_per_magnetic_atom": -98}, {"order": "spins opposed in half of the V–V pairs at 3.91 Å, half at 4.74 Å and none at 7.88 Å", "energy_meV_per_magnetic_atom": -96}, {"order": "spins opposed in all of the V–V pairs at 3.91 Å, half at 4.74 Å and all at 7.88 Å", "energy_meV_per_magnetic_atom": -79}, {"order": "spins opposed in all of the V–V pairs at 3.91 Å, half at 4.74 Å and none at 7.88 Å", "energy_meV_per_magnetic_atom": -76}, {"order": "parallel spins", "energy_meV_per_magnetic_atom": 0}]}, "ground_state": {"method": "r²SCAN", "program": "dft", "energy_above_hull_meV_per_atom": 24}, "notes_on_the_results": {"notes": ["By their coarse meshes of k-points, the list's energies can be several meV off.", "Spins are opposed in half of the V–V pairs at 3.93 Å and in half at 4.73 Å. The spins form (101) layers 1.3 to 2.6 Å apart, two up and two down.", "This is the lowest state found from nine collinear starts. The list's distances and energies, per V, are from rougher runs with fewer k-points, on the structure relaxed from parallel spins. With the two compared states relaxed and with the full k-points, this state lies 101 meV per V below parallel spins. The list leaves out further states, from −2.3 up."]}}